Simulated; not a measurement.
{"property": "adsorption energy", "adsorbate": "MoO2Cl2", "adsorbate_name": "dichlorodioxomolybdenum", "adsorbate_formula": "Cl2MoO2", "surface": "bare MgO(100)", "series": ["Adsorption of compounds of Mo on bare MgO(100), changing the ligands", "Adsorption of MoO2Cl2 on bare oxides, changing the oxide"], "definition": "The energy of the slab with one adsorbate, less those of the relaxed clean slab and the free adsorbate, so that a negative one means binding. It has no zero-point, thermal or spin–orbit term.", "method": "Plane-wave PAW DFT, with a dipole correction and Gaussian smearing of 0.01 eV, extrapolated to none. r²SCAN+rVV10 relaxed the slabs at a cutoff of 570 eV with the Γ point. rev-vdW-DF2, RPBE-D3, HSE06-D3 and ωB97M-V are self-consistent single points on those structures, at 510 eV (570 for ωB97M-V). D3 is the dftd3 library's, with zero damping for RPBE and Becke–Johnson damping for HSE06. The free adsorbate is in a box, at Γ. The DFT code's cutoffs are the middle of a smooth edge, and its single points have its search for lower electronic states. The slab's runs have no spin, and that with the adsorbate was tested for a magnetic state.", "slab": "The slab was cut from the bulk crystal, with 3 planes, of which the lowest is held. Its back is bare and relaxed. Its cell has 48 Mg and 48 O, and one adsorbate on one side, which is 0.71 per nm².", "search": "The learned potential PET-MAD with D3 and another learned potential proposed poses from 208 starts and 48 further moves. DFT took a few steps in 10 trials, and went on to relax 3. The search was for the whole molecule, and didn't look for its reactions, whose products may lie much lower. Starts were put in contact, so a barrier may lie between the gas and a structure here.", "known_errors": "Against 25 measured energies of small molecules on bare MgO, TiO₂ and ZnO, r²SCAN+rVV10 passed our check. It missed them by 0.12 eV on average (20% of their mean), always binding too strongly, and changes between like cases by 0.08 eV (23%). The other methods' errors in the energies were 9% in rev-vdW-DF2, 17% in RPBE-D3, 24% in HSE06-D3 and 19% in ωB97M-V. None of those adsorbates had Cl or Mo, so this case counts as unchecked. In 76 adsorptions of molecules on silicon and, less often, its oxide and nitride, mostly weak ones, the mean differences from our values corrected to CCSD(T) were 8% (0.05 eV) for r²SCAN+rVV10, 10% for rev-vdW-DF2, 12% for ωB97M-V, 15% for RPBE-D3 and 17% for HSE06-D3. In 70 random cases, two searches that were at least as thorough as this one differed by over 0.05 eV in five (by up to 1.2 eV, or about 50%), and in a sixth only one of them found a minimum with the molecule whole. So a lower structure is missed in a few per cent or more. In 25 cases, 1.3 to 2 times the area moved the energy by 0.02 eV on average (1%), and 0.19 at most. In 27 cases on nine crystalline faces, a slab half as thick again moved it by 0.01 eV on average (1%) and 0.08 at most, but on rutile TiO₂(110) the thickness moved it by up to 0.3 eV (12%).", "adsorption_energy_eV": {"r²SCAN+rVV10": -1.83, "rev-vdW-DF2": -1.48, "RPBE-D3": -1.65, "HSE06-D3": -2.01, "ωB97M-V": -1.7}, "agreement": "The 5 functionals agree on the sign. They span 0.53 eV, or 29% of r²SCAN+rVV10's value.", "in_r²SCAN+rVV10": {"geometry": {"about": "A bond here is a distance within 0.4 Å of the sum of two covalent radii, or 0.3 Å with H.", "binding": "Its Mo is bonded to 1 O of the surface; 2 of its O are each bonded to 1 Mg of the surface; 1 of its Cl is bonded to 1 Mg of the surface. Within the slab 1 Mg–O bond opened.", "bonds_to_the_surface": {"adsorbate Mo (which had bonds to 2 Cl and 2 O) to surface O (which had bonds to 5 Mg)": {"ang": [1.97], "bond_index_ICOBI": [0.77]}, "adsorbate O (which had bonds to 1 Mo) to surface Mg (which had bonds to 5 O)": {"ang": [2.13, 2.18], "bond_index_ICOBI": [0.08, 0.07]}, "adsorbate Cl (which had bonds to 1 Mo) to surface Mg (which had bonds to 5 O)": {"ang": [2.56], "bond_index_ICOBI": [0.11]}}, "height_of_its_lowest_O_over_the_outermost_Mg_and_O_ang": 2.19, "its_most_changed_bonds_free_and_adsorbed_ang": {"Mo–Cl": [[2.249, 2.451], [2.249, 2.306]], "Mo–O": [[1.675, 1.723], [1.675, 1.706]]}, "largest_move_in_the_slab_but_for_H_ang": {"O": 0.51}, "shortest_distance_to_its_periodic_images_ang": 8.56}, "parts_of_the_energy_eV": {"straining_the_slab": 1.25, "straining_the_adsorbate": 1.65, "joining_the_two_in_those_shapes": -4.73}, "rVV10's_term_within_the_whole_eV": -0.36, "bader_charges_e": {"net_on_the_adsorbate's_atoms": -0.46, "at_its_closest_bonds_before_and_after": {"adsorbate Mo (which had bonds to 2 Cl and 2 O)": [2.46, 2.57], "surface O (which had bonds to 5 Mg)": [-1.74, -1.44], "adsorbate O (which had bonds to 1 Mo)": [-0.75, -0.94], "adsorbate Cl (which had bonds to 1 Mo)": [-0.48, -0.68]}}, "dipole_of_the_free_adsorbate_debye": 1.22, "shift_of_the_vacuum_level_on_adsorption_eV": 1.13, "vibrations": {"about": "Harmonic and unscaled. The slab is fixed but for atoms bonded to the adsorbate (unless 6.5 or more times as heavy as their partner), so some modes are partly the slab's. The zero-point change is with all of it fixed. The adsorbed list has only modes with over 12% of their kinetic energy on the adsorbate, so it may lack the Mo–O and Mg–Cl stretching against the surface, in which mostly the slab's lighter atom moves. Modes against the surface are rough, and those under 100 cm⁻¹ aren't listed.", "free_per_cm": [1036, 1007, 458, 440, 344, 240, 207, 177, 117], "adsorbed_per_cm": [962, 916, 443, 430, 388, 379, 370, 363, 353, 343, 325, 316, 302, 281, 254, 249, 197, 166, 116, 103], "change_of_zero_point_energy_on_adsorption_eV": 0.04}, "structure": {"about": "In Å, from the slab's nearest atom, with z along the outward normal.", "cell_ang": [[11.866, 0.0, 0.0], [0.0, 11.866, 0.0], [0.0, 0.0, 25.0]], "adsorbate": ["Mo -0.09 -0.56 1.88", "O -1.37 -1.67 1.71", "O 1.40 -1.41 1.69", "Cl 0.17 -0.32 4.16", "Cl -1.14 1.65 2.11"], "nearest_atoms_of_the_slab": ["O 0.00 0.00 0.00", "Mg 1.59 -1.66 -0.42", "Mg -1.61 -1.69 -0.46", "Mg -1.55 1.49 -0.41", "O 0.00 -3.05 -0.54", "O 2.96 -0.07 -0.52", "O -3.01 -3.09 -0.54", "O -2.97 -0.09 -0.51", "O 0.02 2.90 -0.55", "O 3.00 -3.08 -0.53", "O -2.99 2.90 -0.53", "Mg 1.54 1.48 -0.53", "Mg -1.49 -4.55 -0.54", "Mg 4.46 -1.58 -0.54", "Mg -1.48 4.38 -0.54", "Mg -4.47 -1.58 -0.54", "Mg 1.48 -4.55 -0.54", "Mg -0.01 -0.09 -2.70"]}}, "orbital_levels_from_the_vacuum_eV": {"about": "A thin slab's edges differ from a thick crystal's, and may be those of either face. An empty level within 1.2 eV of the vacuum is left out.", "r²SCAN+rVV10": {"clean_slab_over_the_whole_zone": {"highest_filled": -5.45, "lowest_empty": -1.36}, "free_adsorbate": {"highest_filled": -8.68, "lowest_empty": -4.51}, "with_the_adsorbate_on_the_mesh": {"highest_filled": -6.55, "lowest_empty": -4.47, "shares_of_those_on_the_adsorbate": [0.0, 0.89]}}, "HSE06": {"clean_slab_over_the_whole_zone": {"highest_filled": -6.1, "lowest_empty": -1.22}, "free_adsorbate": {"highest_filled": -9.54, "lowest_empty": -4.26}, "with_the_adsorbate_on_the_mesh": {"highest_filled": -7.23, "lowest_empty": -4.13, "shares_of_those_on_the_adsorbate": [0.0, 0.89]}}}, "runs_below": "They are those on the slab with its adsorbate, and any that ran out of memory. The references' had like inputs, and are left out with their warnings. The first steps were stopped after six on purpose, which the DFT code can call a failure.", "run_times": ["relaxations with a learned potential, and not DFT (101 atoms): 31 s on one shared H100.", "search for poses with the learned potential PET-MAD-S 1.6.0 and D3 (101 atoms): 726 s on 16 vCPUs (AMD EPYC).", "r²SCAN+rVV10 first steps from several poses in the DFT code, 3 runs (101 atoms): 148 to 280 s each on 8 vCPUs (AMD EPYC).", "r²SCAN+rVV10 relaxation, 2 runs (101 atoms): 87 to 96 s each on 8 vCPUs (AMD EPYC).", "r²SCAN+rVV10 forces at displaced structures, for vibrations, in the DFT code (101 atoms): 1,519 s on 8 vCPUs (AMD EPYC).", "r²SCAN+rVV10 single point (101 atoms): 220 s on 8 vCPUs (AMD EPYC).", "rev-vdW-DF2 and RPBE single points (101 atoms): 26 s on 8 vCPUs (AMD EPYC).", "HSE06 single point (101 atoms): 15 s on one H200.", "ωB97M-V single point (101 atoms): 24 s on one H100."]}